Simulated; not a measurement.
{"fragment": "Ta(CH3CH(CH2)CH3)Br4", "formula": "TaC4H9Br4", "abbreviations": {"CH3CH(CH2)CH3": "isobutyl, C4H9"}, "face": "Al₃Ta(110)", "about": "Part of a network of reactions for the thermal atomic layer deposition of Al3Ta on itself. The slab was cut from the crystal at rev-vdW-DF2's lattice (a = 3.846, c = 8.550 Å), and is 8.1 Å thick, with its lowest 57% of atoms held and Al outermost. In rev-vdW-DF2 it had the lowest surface energy of 23 endings of 9 low-index faces that aren't polar, each in its smallest cell, at chemical potentials midway between those of the film's equilibria with its two neighbouring solids. In rev-vdW-DF2's tests of this slab with Cl, CO and an adatom, a finer k-mesh than the energies' moved an energy of adsorption by up to 0.01 eV (0.7%), a wider cell (where the site was the same) by 0.01 eV (0.6%), and more held layers by 0.04 eV (2.3%), where the percentages are of those energies' mean size.", "method": "Plane-wave PAW DFT. rev-vdW-DF2 made the structures and vibrations, from starts that learned potentials proposed, and r²SCAN+rVV10, optB88-vdW and RPBE are single points on those structures. optB88-vdW is close kin to rev-vdW-DF2, so their agreement shows little, and RPBE has no dispersion, so it binds large fragments too weakly. A star marks what is adsorbed. Each fragment is alone in its cell on a clean face, where a film that grows is crowded and rough. Energies are electronic, with no zero-point energy unless they say so. The slab is Al66Ta18, with its lowest 48 atoms held, in a cell of 1.40 nm² by 27.5 Å, with a dipole correction. Its k-mesh is 2×2 shifted for structures and 3×3 for energies, which are extrapolated from a Gaussian smearing of 0.2 eV. Each energy had a search for lower electronic states. rev-vdW-DF2's also tested for a magnet, and the other methods have spin only where it found one. Free molecules and solids were relaxed in rev-vdW-DF2 too, in cells and meshes of their own, and each method has one cutoff for them and the slab. Atoms count as bonded within 1.22 times the sum of their covalent radii plus 0.1 Å, and hollows of different stacking aren't told apart. Wavenumbers are with the slab held still, so by the reduced mass the stretch of a bond to one of its atoms is too low, by up to about half where that atom is much the lighter.", "search": "The learned potential PET-MAD relaxed 112 starts, which were made by docking it at random sites. It then tried 96 changes to the lowest. Another learned potential relaxed 144 more starts. DFT relaxed 5 of the proposed structures.", "known_errors": ["Against 9 binding energies of H, O and small molecules on Ru, Rh and Ir, derived from measurements, the mean absolute error was 0.33 eV (29% of the mean size) in rev-vdW-DF2, 0.49 (43%) in r²SCAN+rVV10, 0.33 (29%) in optB88-vdW and 0.29 (25%) in RPBE. In rev-vdW-DF2, all of them were too strong. RPBE's error is mostly that of NH₃ and two alkanes, which it binds too weakly or not at all. In rev-vdW-DF2, 7 differences between them of over 0.2 eV (0.61 on average) were 25% off, and 100% had the right sign. So rev-vdW-DF2 missed our pass mark (0.2 eV and 25%, with differences under 50% off and 85% right in sign). Trends between faces are barely tested. No measured case had a halogen, a precursor or a large ligand, or was on Mo or a compound.", "In all 26 whole reactions that were checked against tabulated enthalpies (of metal halides, carbonyls and RuO₄), all four methods put the way from the gaseous precursor to the film too far uphill, by a mean 1.6 to 1.9 eV a molecule (47% to 57% of the mean size). Their spread doesn't show this error, and how it's shared among the steps is unknown.", "A random 75 early fragments were searched again, about three times as hard and from another seed. In rev-vdW-DF2 that found a state over 0.1 eV lower (3% of a mean formation energy) in 6 of them, by at most 0.8 eV. The larger ones among them had had about 50 to 65 starts on PET-MAD, where later ones have 112."], "first_starts_that_became_something_else_on_PET-MAD": {"Ta(CH3CH(CH2)CH3)Br3* + Br*": 36, "Ta(CH3CH(CH2)CH3)Br2* + 2 Br*": 13}, "formation_energy_eV": {"reaction": "Ta(solid) + 4 HBr(g) + 4 CH4(g) → Ta(CH3CH(CH2)CH3)Br4* + 5.5 H2(g)", "rev-vdW-DF2": -2.5, "r²SCAN+rVV10": -2.68, "optB88-vdW": -2.86, "RPBE": -0.11, "range": "2.75 eV, 135% of their mean size (0.36 eV without RPBE)", "signs": "agree"}, "in_rev-vdW-DF2": {"bonded": "Ta to 4 Al and 1 Ta; Br to 1 Al (×4)", "bonds_to_the_slab_Å": {"Ta1–Ta(s)": [3.08], "Ta1–Al(s)": [3.15, 3.16, 3.17, 3.18], "Br2–Al(s)": [2.5], "Br3–Al(s)": [2.5], "Br4–Al(s)": [2.48], "Br5–Al(s)": [2.48]}, "own_bonds_Å": {"Ta1–Br2": 2.67, "Ta1–Br3": 2.65, "Ta1–Br4": 2.68, "Ta1–Br5": 2.69, "Ta1–C6": 2.33, "C6–C9": 1.54, "C9–C11": 1.53, "C9–C15": 1.54}, "bader_charge_e": -1.65, "bader_charges_e": {"Ta1": 1.45, "Br2": -0.67, "Br3": -0.67, "Br4": -0.68, "Br5": -0.68, "C6": -0.34, "C9": 0.08, "C11": 0.02, "C15": 0.03}, "work_function_eV": {"clean": 4.01, "with_it": 4.47}, "d_band_centre_of_the_bonded_atoms_when_clean_eV": 0.47, "moment_of_the_cell_μB": 0.8, "largest_move_of_a_slab_atom_Å": 0.11, "poses_and_their_eV_above_it_on_the_structures_mesh": [["Ta to 4 Al and 1 Ta; Br to 1 Al (×4)", 0.0], ["Ta to 4 Al and 1 Ta; Br to 1 Al (×3); C to 1 Al", 0.03], ["Ta to 3 Al and 1 Ta; Br to 2 Al (×2); Br to 1 Al (×2)", 0.14], ["Ta to 3 Al and 1 Ta; Br to 1 Al (×2); Br to 2 Al (×2)", 0.14]], "structure_Å": "Ta1 0.00 0.00 1.92; Br2 -1.78 -1.89 2.53; Br3 -1.88 1.79 2.48; Br4 1.70 1.98 2.54; Br5 1.91 -1.81 2.47; C6 0.19 -0.11 4.25; H7 1.27 0.05 4.39; H8 0.01 -1.16 4.52; C9 -0.56 0.77 5.26; H10 -0.64 1.81 4.88; C11 -1.97 0.25 5.56; H12 -2.49 0.91 6.27; H13 -2.59 0.17 4.66; H14 -1.91 -0.75 6.01; C15 0.24 0.85 6.57; H16 0.38 -0.15 7.00; H17 1.24 1.29 6.40; H18 -0.28 1.47 7.32; Ta(s) 0.03 -0.01 -1.16; Al(s) -1.36 2.15 0.06; Al(s) 1.42 -2.17 0.07; Al(s) 1.42 2.16 0.09; Al(s) -1.37 -2.17 0.08"}, "run_times": ["a search for a fragment's poses with the learned potential PET-MAD (102 atoms): 867 s on 16 vCPUs (AMD EPYC).", "relaxations with a learned potential, and not DFT (102 atoms): 41 s on one shared H100.", "rev-vdW-DF2 relaxation of a slab, 6 runs (84 to 102 atoms): 35 to 1,195 s each on 16 vCPUs (AMD EPYC, Intel Xeon).", "rev-vdW-DF2 single point on a slab, with a search for lower electronic states, 2 runs (84 atoms): 17 to 232 s each on 16 vCPUs (AMD EPYC).", "r²SCAN+rVV10 single point on a slab, with a search for lower electronic states (84 atoms): 101 s on 16 vCPUs (AMD EPYC).", "optB88-vdW single point on a slab, with a search for lower electronic states (84 atoms): 38 s on 16 vCPUs (AMD EPYC).", "RPBE single point on a slab, with a search for lower electronic states (84 atoms): 43 s on 16 vCPUs (AMD EPYC).", "rev-vdW-DF2 single point on a slab, with a search for lower electronic states (102 atoms): 422 s on 32 vCPUs (Intel Xeon).", "rev-vdW-DF2 force constants of an adsorbate by finite differences in the DFT code, 3 runs (102 atoms): 867 to 2,752 s each on 16 vCPUs (AMD EPYC, Intel Xeon).", "r²SCAN+rVV10 single point on a slab, with a search for lower electronic states (102 atoms): 235 s on 32 vCPUs (Intel Xeon).", "optB88-vdW single point on a slab, with a search for lower electronic states (102 atoms): 252 s on 32 vCPUs (Intel Xeon).", "RPBE single point on a slab, with a search for lower electronic states (102 atoms): 137 s on 32 vCPUs (Intel Xeon)."]}